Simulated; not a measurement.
{"formula": "GdFe3", "space_group": "R-3m", "property": "plasma frequency and Fermi velocity", "method": {"name": "r²SCAN", "program": "The DFT code and BoltzTraP2 26.3.1", "known_error": "In our tests on 28 metals, its plasma frequencies missed the measured ones by 13% in the median and were mostly too high, most of all in the magnets Fe and FeSn, at 1.7 and 2.6 times the measured."}, "notes": ["BoltzTraP2 interpolated the bands from 290 irreducible k-points. The sums over the Fermi surface are at 300 K, without spin–orbit coupling. The plasma frequency is Drude's, unscreened. All electrons are taken to have one mean free path λ, which isn't calculated. Correlations that make electrons heavier are left out.", "These are the figures of the magnetic order that is given, and can change much with that order.", "The remaining notes are on the crystal's structure and ground state.", "r²SCAN can give a metal moments that are too large, or that the real one lacks, and can choose the wrong order."], "caution": "The crystal's structure or ground state is in some doubt; see the notes after the results.", "values": {"plasma_frequency_eV": 2.68, "rms_fermi_velocity_1e5_m_per_s": 2.65, "resistivity_times_mean_free_path_1e-16_ohm_m2": 24.8, "lowest_plasma_frequency_eV": 2.38, "highest_plasma_frequency_eV": 2.82, "resistivity_times_mean_free_path_along_best_axis_1e-16_ohm_m2": 23.9, "resistivity_times_mean_free_path_along_worst_axis_1e-16_ohm_m2": 26.9, "spin_polarisation_of_current_percent": -67}, "structure": {"cell": {"a": 5.21, "c": 24.441}, "sites": [["Gd", "3a", 0, 0, 0], ["Gd", "6c", 0, 0, 0.1421], ["Fe", "3b", 0, 0, 0.5], ["Fe", "6c", 0, 0, 0.3323], ["Fe", "18h", 0.1684, 0.8316, 0.2533]], "relaxed_in": "r²SCAN", "starting_structure": "a measured one from the Crystallography Open Database"}, "ground_state": {"method": "r²SCAN", "program": "dft", "energy_above_hull_meV_per_atom": 0, "magnetic_order": "ferrimagnetic"}, "notes_on_the_results": {"notes": ["The plasma frequency is 2.82 eV in the ab plane and 2.38 along c, with a root mean square of 2.68.", "The resistivity times λ is 23.9 × 10⁻¹⁶ Ω m² in the ab plane and 26.9 along c, with a harmonic mean of 24.8.", "The mean plasma frequency is 1.09 eV for the majority spin and 2.45 eV for the minority spin, which add in squares. In these sums the two spins have 0.47 and 0.16 states per eV and atom, with root-mean-square velocities of 1.25 and 4.85 × 10⁵ m/s. With one relaxation time, the current's spin polarisation is 67%, in favour of the minority spin.", "The remaining notes are on the crystal's structure and ground state.", "Learned potentials relaxed some other structures of this formula and put them higher, and DFT didn't calculate them, so one may still be lower."]}, "run_times": {"this_property": ["r²SCAN single point with band energies, 5 runs (12 atoms, 500 k-points, spin-polarised): from 21 s (bands at 48 k-points) to 53 s (bands at 320 k-points) on 16 vCPUs (AMD EPYC), summing to 3.2 min.", "BoltzTraP2, band interpolation and Boltzmann transport, 3 runs (12 atoms, 16 bands): from 11 s (48 irreducible k-points) to 13 s (290 irreducible k-points) on 4 vCPUs (Intel Xeon), summing to 35 s.", "Together these used 53 vCPU-minutes."]}}